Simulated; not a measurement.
{"material": "Sc₃Si₅ on InAlAs₂(001)", "family": "semiconductors under one contact", "design": {"semiconductor": "InAlAs2", "face": "(001)", "contact": "Sc3Si5"}, "name": "Sc₃Si₅ on InAlAs₂(001)", "semiconductor": "InAlAs2", "semiconductor_face": "(001)", "contact": "Sc3Si5", "contact_structure": "AlB₂ type with ordered vacancies", "contact_space_group": "P-62m", "spin": "none, so any magnetic order is left out", "terminating_element": null, "segregated_element": null, "method": "Periodic cells of alternating semiconductor and contact, each with two interfaces and its own orientation of the contact, which takes the strain. The learned potential PET-MAD chose each cell's endings and arrangement. Our DFT code then relaxed all but the semiconductor's middle in r²SCAN (PAW, 480 eV). A barrier joins r²SCAN's Fermi level to the bulk's HSE06 band edges through the electrostatic potential in that middle, with spin–orbit coupling in the valence edge. It and the interface energy are means of the cell's two interfaces. The interface energy is against the bulk semiconductor and the strained contact, whose strain energy is the learned potential's, at the chemical potentials given, which are in the middle of any range that is left free, and against the pure element for any added atoms. That with no reservoir has each cell at the potentials that favour it least, of those that the two crystals allow with the difference between the two mixed elements held as given. A relaxation has settled once its forces are under 0.12 eV/Å and the next step promises under 0.03 eV, or once they are under 0.35 eV/Å and two steps have gained under 0.03 eV.", "check_against_measurements": {"summary": "The calculated electron barriers were compared with 84 published values, for cleanly laid metals and a few silicides on 16 semiconductors, and their difference between two semiconductors under one contact was 0.42 eV off (root mean square), or 0.38 eV without two partly finished cases. Diamond, SiC, GaN and ZnO were then set aside, as their barriers had been 0.6 to 1.2 eV off in separate checks of changing the contact, and on the other eleven it was 0.30 eV off, against 0.58 eV for predicting none, with barriers that were 0.16 eV too low on average, and nearly 0.4 eV on ZnS, ZnTe and CdTe. The difference between two contacts on one III–V crystal was worse than predicting none, and so was that between two nitrides or other such compounds on Si or Ge. On Ge, counting a later comparison, six of the seven contacts that were calculated under 0.35 eV measure 0.49 to 0.60. The ordered alloys, InAs, GaSb, AlSb, AlP, BP, BAs, BeTe, CdSe, the polar faces of CdS, compound contacts on any of these but Si and Ge, hole barriers, interface energies and the effect of changing the face are unchecked.", "properties": {"electron barrier": {"bar": "missed, with an error in a change of 0.42 eV, against a bar of 0.40 and 1.50 for predicting no change, once two partly finished cases are counted", "least_change_taken_as_resolved": "0.45 eV"}}, "failed": {"a barrier's change between two contacts on one III–V crystal": "an error in a change of 0.22 eV, against a bar of 0.40 and 0.17 for predicting no change", "a barrier's change between two nitrides or other such compounds on Si or Ge": "an error in a change of 0.36 eV, against a bar of 0.40 and 0.26 for predicting no change"}}, "notes": ["with one cell, the barrier is that of the arrangement found, and another search could give a different one", "arsenic's chemical potential is against its layers as r²SCAN relaxed them, which lie much further apart than in grey arsenic", "every interface is clean and at 0 K; the search lets the outer 3 to 4 Å of each crystal mix, which for a reactive metal can take up most or all of the contact, as that may be only 11 Å thick", "the search is short and can miss the lowest arrangement, and the barriers have no image lowering or band bending", "the k-mesh is shifted to leave out the zone's centre, so states at a band's very edge aren't sampled; a negative barrier means that the Fermi level lies in the band, and its size is rough", "VASP supplied the band edges' small steps from the k-mesh to the true extrema, and the spin–orbit shift", "the two mixed elements' chemical potentials differ as the energies of formation of InAs and AlAs do, or as nearly as the contact allows", "InAlAs₂ is an ordered crystal, which stands for the alloy with equal parts"], "caution": "Some of these results are doubtful; see the notes after them.", "electron_barrier_eV": 0.41, "hole_barrier_eV": 0.95, "hse06_band_gap_eV": 1.36, "interface_energy_J_per_m2": 0.32, "interface_energy_with_no_reservoir_J_per_m2": 0.89, "values_are": "means over the cells", "cells_without_a_result": 0, "barrier_standard_error_eV": 0.21, "barrier_standard_error_is": "from the difference between a cell's two interfaces", "chemical_potentials_against_the_elements_eV": {"In": -0.37, "Al": -0.85, "As": -0.37, "Sc": -0.86, "Si": -0.51}, "cells": [{"contact_face": "(10-10)", "contact_strains_percent": [7.0, -1.1], "area_angstrom2": 103.6, "formula": "Al24As54In24Sc36Si50", "electron_barrier_eV": 0.41, "hole_barrier_eV": 0.95, "interface_energy_J_per_m2": 0.32, "rough_electron_barriers_at_the_semiconductors_upper_and_lower_faces_from_the_field_in_its_middle_eV": [0.2, 0.62], "k_mesh": [4, 2, 1], "largest_force_eV_per_angstrom": 0.088, "relaxation_settled": true, "thickest_mixed_layer_angstrom": 0.0, "contact_atoms": 86, "contact_atoms_over_3.6_angstrom_from_the_semiconductors": 59, "structure_from_the_learned_potential": {"lattice_angstrom": [[8.311, 0.0, 0.0], [0.0, 12.467, 0.0], [-2.04, -5.137, 40.141]], "species": ["Si", "Si", "Si", "Sc", "Sc", "Si", "Si", "Si", "Si", "Sc", "Sc", "Si", "Sc", "Sc", "Sc", "Sc", "Si", "As", "As", "As", "As", "As", "As", "In", "In", "In", "In", "In", "In", "As", "As", "As", "As", "As", "As", "Al", "Al", "Al", "Al", "Al", "Al", "As", "As", "As", "As", "As", "As", "In", "In", "In", "In", "In", "In", "As", "As", "As", "As", "As", "As", "Al", "Al", "Al", "Al", "Al", "Al", "As", "As", "As", "As", "As", "As", "In", "In", "In", "In", "In", "In", "As", "As", "As", "As", "As", "As", "Al", "Al", "Al", "Al", "Al", "Al", "As", "As", "As", "As", "As", "As", "In", "In", "In", "In", "In", "In", "As", "As", "As", "As", "As", "As", "Al", "Al", "Al", "Al", "Al", "Al", "As", "As", "As", "As", "As", "As", "Sc", "Sc", "Sc", "Sc", "Si", "Si", "Si", "Si", "Si", "Si", "Si", "Si", "Si", "Sc", "Sc", "Sc", "Sc", "Sc", "Sc", "Sc", "Sc", "Si", "Si", "Si", "Si", "Si", "Si", "Si", "Si", "Sc", "Sc", "Sc", "Sc", "Si", "Si", "Si", "Si", "Si", "Si", "Si", "Si", "Si", "Si", "Si", "Si", "Sc", "Sc", "Sc", "Sc", "Sc", "Sc", "Sc", "Sc", "Si", "Si", "Si", "Si", "Si", "Si", "Si", "Si", "Sc", "Sc", "Sc", "Sc", "Si", "Si", "Si", "Si"], "cartesian_positions_angstrom": [[2.072, 4.277, -15.042], [6.226, 10.571, -14.8], [2.07, 10.503, -14.763], [4.151, -0.021, -14.615], [8.297, -0.019, -14.613], [6.228, 4.33, -14.753], [2.067, 1.908, -14.512], [6.228, 8.181, -14.307], [6.226, 1.94, -14.416], [4.062, 6.144, -14.375], [8.392, 6.143, -14.376], [2.072, 8.176, -14.101], [4.232, 9.666, -12.862], [8.217, 9.666, -12.865], [0.182, 2.911, -12.878], [3.953, 2.916, -12.883], [6.224, 11.663, -12.574], [2.068, 4.975, -12.529], [6.23, 7.968, -11.868], [6.223, 3.972, -11.865], [4.12, 0.172, -11.916], [8.331, 0.168, -11.91], [2.069, 8.718, -11.614], [2.087, 2.038, -10.379], [2.079, 11.093, -10.298], [2.08, 6.41, -10.252], [6.243, 1.807, -10.246], [6.237, 10.203, -10.174], [6.236, 5.945, -10.133], [0.05, 10.413, -8.624], [4.139, 2.082, -8.62], [4.113, 10.419, -8.627], [0.032, 6.223, -8.612], [4.13, 6.224, -8.613], [0.034, 2.082, -8.618], [-0.008, 0.02, -7.246], [8.323, 4.14, -7.25], [8.323, 8.326, -7.27], [4.175, 0.022, -7.246], [4.152, 4.14, -7.25], [4.147, 8.33, -7.274], [6.239, 0.009, -5.897], [6.237, 4.16, -5.914], [6.234, 8.319, -5.929], [2.083, -0.011, -5.916], [2.082, 4.148, -5.902], [2.08, 8.309, -5.915], [6.233, 10.389, -4.298], [6.233, 2.078, -4.298], [6.233, 6.233, -4.298], [2.078, 10.389, -4.298], [2.078, 2.078, -4.298], [2.078, 6.233, -4.298], [0.0, 10.389, -2.695], [0.0, 2.078, -2.695], [0.0, 6.233, -2.695], [4.156, 10.389, -2.695], [4.156, 2.078, -2.695], [4.156, 6.233, -2.695], [0.0, 0.0, -1.348], [8.311, 4.156, -1.348], [8.311, 8.311, -1.348], [4.156, 0.0, -1.348], [4.156, 4.156, -1.348], [4.156, 8.311, -1.348], [6.233, 0.0, 0.0], [6.233, 4.156, 0.0], [6.233, 8.311, 0.0], [2.078, 0.0, 0.0], [2.078, 4.156, 0.0], [2.078, 8.311, 0.0], [6.233, 10.389, 1.603], [6.233, 2.078, 1.603], [6.233, 6.233, 1.603], [2.078, 10.389, 1.603], [2.078, 2.078, 1.603], [2.078, 6.233, 1.603], [0.0, 10.389, 3.206], [0.0, 2.078, 3.206], [0.0, 6.233, 3.206], [4.156, 10.389, 3.206], [4.156, 2.078, 3.206], [4.156, 6.233, 3.206], [0.0, 0.0, 4.554], [8.311, 4.156, 4.554], [8.311, 8.311, 4.554], [4.156, 0.0, 4.554], [4.156, 4.156, 4.554], [4.156, 8.311, 4.554], [6.248, -0.051, 5.909], [6.229, 4.151, 5.919], [6.248, 8.344, 5.915], [2.063, -0.036, 5.912], [2.079, 4.153, 5.91], [2.063, 8.335, 5.919], [2.014, 2.054, 7.466], [6.274, 2.031, 7.462], [6.272, 6.264, 7.475], [2.014, 6.246, 7.48], [1.963, 10.386, 7.566], [6.353, 10.383, 7.581], [4.138, 1.896, 9.014], [4.138, 6.377, 9.035], [4.154, 10.387, 9.059], [8.303, 2.068, 9.117], [8.301, 6.214, 9.133], [0.014, 10.378, 9.367], [4.438, 4.121, 9.924], [8.206, 4.131, 10.462], [4.165, 12.308, 10.549], [4.167, 8.479, 10.551], [0.011, 0.134, 10.642], [0.007, 8.161, 10.644], [2.238, 4.123, 11.523], [6.066, 4.125, 11.717], [6.187, 0.246, 12.002], [6.18, 8.034, 11.998], [2.148, 0.265, 12.019], [2.153, 8.003, 12.006], [4.187, 6.067, 12.064], [4.18, 2.205, 12.167], [2.113, 10.357, 13.265], [6.254, 10.364, 13.285], [2.23, 4.157, 13.901], [8.218, 5.347, 14.462], [0.048, 11.58, 14.616], [4.167, 11.581, 14.64], [4.402, 5.318, 14.618], [8.258, 2.975, 14.688], [4.323, 2.947, 14.782], [0.05, 9.223, 14.794], [4.162, 9.226, 14.841], [2.104, 7.226, 14.863], [6.281, 0.984, 14.936], [2.088, 1.129, 14.941], [6.262, 7.376, 14.93], [6.263, 10.434, 16.613], [6.276, 4.203, 16.516], [2.105, 10.428, 16.614], [2.106, 4.198, 16.642], [0.042, 0.033, 16.751], [0.046, 6.214, 16.643], [4.177, 0.032, 16.77], [4.15, 6.273, 16.711], [0.041, 2.369, 17.031], [0.038, 8.541, 17.1], [4.184, 2.359, 17.101], [4.186, 8.59, 17.159], [6.265, 0.961, 18.51], [6.27, 7.133, 18.478], [2.105, 0.972, 18.511], [2.093, 7.14, 18.481], [0.035, 10.923, 18.517], [0.022, 4.709, 18.493], [4.186, 10.927, 18.533], [4.211, 4.686, 18.488], [0.03, 2.394, 19.816], [0.027, 8.56, 19.788], [4.19, 2.349, 19.868], [4.188, 8.563, 19.818], [0.03, 0.047, 20.296], [0.028, 6.218, 20.343], [4.184, 0.019, 20.342], [4.185, 6.224, 20.316], [6.253, 4.22, 20.426], [6.273, 10.474, 20.392], [2.118, 4.219, 20.413], [2.095, 10.472, 20.392], [6.263, 1.109, 22.018], [6.255, 7.339, 21.943], [2.11, 1.108, 22.019], [2.115, 7.337, 21.945], [0.033, 3.145, 22.112], [0.03, 9.377, 22.005], [4.184, 3.112, 22.14], [4.186, 9.413, 22.021], [0.034, 5.486, 22.753], [0.035, 11.705, 22.57], [4.191, 5.459, 22.623], [4.191, 11.74, 22.659], [6.274, 3.954, 23.972], [6.232, 10.248, 23.872], [2.097, 3.956, 23.973], [2.141, 10.246, 23.874], [0.035, 1.61, 23.911], [0.03, 7.835, 23.767], [4.19, 1.567, 23.96], [4.189, 7.887, 23.799]]}, "structure_relaxed_in_r2scan": {"lattice_angstrom": [[8.311, 0.0, 0.0], [0.0, 12.467, 0.0], [-2.04, -5.166, 40.155]], "species": ["Si", "Si", "Si", "Sc", "Sc", "Si", "Si", "Si", "Si", "Sc", "Sc", "Si", "Sc", "Sc", "Sc", "Sc", "Si", "As", "As", "As", "As", "As", "As", "In", "In", "In", "In", "In", "In", "As", "As", "As", "As", "As", "As", "Al", "Al", "Al", "Al", "Al", "Al", "As", "As", "As", "As", "As", "As", "In", "In", "In", "In", "In", "In", "As", "As", "As", "As", "As", "As", "Al", "Al", "Al", "Al", "Al", "Al", "As", "As", "As", "As", "As", "As", "In", "In", "In", "In", "In", "In", "As", "As", "As", "As", "As", "As", "Al", "Al", "Al", "Al", "Al", "Al", "As", "As", "As", "As", "As", "As", "In", "In", "In", "In", "In", "In", "As", "As", "As", "As", "As", "As", "Al", "Al", "Al", "Al", "Al", "Al", "As", "As", "As", "As", "As", "As", "Sc", "Sc", "Sc", "Sc", "Si", "Si", "Si", "Si", "Si", "Si", "Si", "Si", "Si", "Sc", "Sc", "Sc", "Sc", "Sc", "Sc", "Sc", "Sc", "Si", "Si", "Si", "Si", "Si", "Si", "Si", "Si", "Sc", "Sc", "Sc", "Sc", "Si", "Si", "Si", "Si", "Si", "Si", "Si", "Si", "Si", "Si", "Si", "Si", "Sc", "Sc", "Sc", "Sc", "Sc", "Sc", "Sc", "Sc", "Si", "Si", "Si", "Si", "Si", "Si", "Si", "Si", "Sc", "Sc", "Sc", "Sc", "Si", "Si", "Si", "Si"], "cartesian_positions_angstrom": [[2.07, 4.316, -15.106], [6.224, 10.529, -14.801], [2.068, 10.492, -14.755], [4.14, -0.009, -14.615], [8.305, -0.006, -14.61], [6.221, 4.348, -14.834], [2.071, 1.945, -14.51], [6.224, 8.158, -14.335], [6.226, 1.962, -14.363], [4.068, 6.173, -14.433], [8.38, 6.17, -14.434], [2.07, 8.19, -14.085], [4.258, 9.651, -12.897], [8.188, 9.651, -12.896], [0.212, 2.899, -12.844], [3.933, 2.898, -12.846], [6.224, 11.691, -12.597], [2.072, 4.995, -12.594], [6.226, 7.947, -11.903], [6.228, 3.929, -11.871], [4.122, 0.143, -11.918], [8.322, 0.152, -11.908], [2.068, 8.779, -11.592], [2.08, 2.003, -10.373], [2.079, 11.139, -10.259], [2.078, 6.451, -10.297], [6.245, 1.826, -10.201], [6.236, 10.206, -10.201], [6.234, 5.932, -10.162], [0.031, 10.42, -8.601], [4.119, 2.05, -8.595], [4.129, 10.419, -8.604], [0.033, 6.218, -8.632], [4.123, 6.218, -8.633], [0.049, 2.054, -8.586], [-0.014, -0.003, -7.219], [8.326, 4.134, -7.258], [8.318, 8.331, -7.278], [4.175, -0.004, -7.222], [4.146, 4.131, -7.262], [4.151, 8.33, -7.279], [6.235, 0.009, -5.866], [6.235, 4.164, -5.911], [6.234, 8.307, -5.914], [2.081, -0.008, -5.886], [2.081, 4.154, -5.892], [2.079, 8.304, -5.907], [6.233, 10.389, -4.298], [6.233, 2.078, -4.298], [6.233, 6.233, -4.298], [2.078, 10.389, -4.298], [2.078, 2.078, -4.298], [2.078, 6.233, -4.298], [0.0, 10.389, -2.695], [0.0, 2.078, -2.695], [0.0, 6.233, -2.695], [4.156, 10.389, -2.695], [4.156, 2.078, -2.695], [4.156, 6.233, -2.695], [0.0, 0.0, -1.348], [8.311, 4.156, -1.348], [8.311, 8.311, -1.348], [4.156, 0.0, -1.348], [4.156, 4.156, -1.348], [4.156, 8.311, -1.348], [6.233, 0.0, 0.0], [6.233, 4.156, 0.0], [6.233, 8.311, 0.0], [2.078, 0.0, 0.0], [2.078, 4.156, 0.0], [2.078, 8.311, 0.0], [6.233, 10.389, 1.603], [6.233, 2.078, 1.603], [6.233, 6.233, 1.603], [2.078, 10.389, 1.603], [2.078, 2.078, 1.603], [2.078, 6.233, 1.603], [0.0, 10.389, 3.206], [0.0, 2.078, 3.206], [0.0, 6.233, 3.206], [4.156, 10.389, 3.206], [4.156, 2.078, 3.206], [4.156, 6.233, 3.206], [0.0, 0.0, 4.554], [8.311, 4.156, 4.554], [8.311, 8.311, 4.554], [4.156, 0.0, 4.554], [4.156, 4.156, 4.554], [4.156, 8.311, 4.554], [6.248, -0.046, 5.911], [6.233, 4.152, 5.911], [6.248, 8.346, 5.914], [2.064, -0.036, 5.911], [2.08, 4.153, 5.904], [2.065, 8.337, 5.914], [2.029, 2.056, 7.475], [6.278, 2.04, 7.478], [6.282, 6.258, 7.482], [2.028, 6.245, 7.482], [1.973, 10.385, 7.576], [6.354, 10.384, 7.589], [4.145, 1.908, 9.015], [4.148, 6.371, 9.019], [4.16, 10.39, 9.05], [8.313, 2.074, 9.112], [8.314, 6.217, 9.124], [0.017, 10.381, 9.352], [4.424, 4.13, 9.932], [8.206, 4.139, 10.459], [4.175, 12.29, 10.56], [4.18, 8.488, 10.55], [0.019, 0.132, 10.648], [0.016, 8.167, 10.65], [2.244, 4.135, 11.565], [6.078, 4.132, 11.714], [6.198, 0.241, 11.978], [6.194, 8.042, 11.978], [2.156, 0.259, 11.981], [2.161, 8.017, 11.97], [4.209, 6.082, 12.086], [4.204, 2.214, 12.178], [2.136, 10.357, 13.291], [6.222, 10.361, 13.316], [2.22, 4.129, 13.907], [8.198, 5.323, 14.485], [0.049, 11.559, 14.623], [4.159, 11.554, 14.679], [4.408, 5.283, 14.604], [8.26, 2.96, 14.732], [4.309, 2.924, 14.788], [0.043, 9.214, 14.756], [4.155, 9.205, 14.838], [2.084, 7.273, 14.902], [6.284, 0.957, 14.943], [2.073, 1.089, 14.951], [6.264, 7.379, 14.965], [6.246, 10.449, 16.605], [6.284, 4.2, 16.521], [2.112, 10.445, 16.605], [2.089, 4.202, 16.62], [0.027, 0.027, 16.755], [0.052, 6.225, 16.658], [4.172, 0.04, 16.774], [4.144, 6.267, 16.706], [0.055, 2.357, 17.085], [0.019, 8.542, 17.083], [4.152, 2.362, 17.127], [4.178, 8.591, 17.18], [6.249, 0.916, 18.494], [6.269, 7.08, 18.474], [2.111, 0.912, 18.514], [2.087, 7.115, 18.493], [0.027, 10.908, 18.531], [0.019, 4.728, 18.501], [4.179, 10.938, 18.542], [4.199, 4.688, 18.49], [0.018, 2.4, 19.792], [0.022, 8.557, 19.792], [4.19, 2.354, 19.842], [4.184, 8.573, 19.813], [0.021, 0.057, 20.309], [0.027, 6.217, 20.371], [4.187, 0.023, 20.354], [4.179, 6.23, 20.317], [6.254, 4.251, 20.43], [6.265, 10.494, 20.406], [2.114, 4.247, 20.422], [2.095, 10.493, 20.412], [6.258, 1.154, 21.959], [6.251, 7.38, 21.91], [2.11, 1.154, 21.956], [2.112, 7.38, 21.914], [0.025, 3.19, 22.073], [0.025, 9.389, 22.012], [4.187, 3.144, 22.093], [4.184, 9.419, 22.034], [0.028, 5.516, 22.791], [0.03, 11.699, 22.556], [4.184, 5.48, 22.635], [4.187, 11.766, 22.671], [6.266, 3.907, 23.972], [6.213, 10.213, 23.878], [2.101, 3.906, 23.965], [2.157, 10.216, 23.878], [0.029, 1.682, 23.891], [0.022, 7.859, 23.751], [4.187, 1.588, 23.883], [4.183, 7.896, 23.811]]}}], "notes_on_the_results": {"notes": ["in cell 1 the two interfaces together are rich in the semiconductor's anions, as the search could choose among a face's endings and add atoms; a real contact with fewer to draw on could have another barrier", "the search could add or remove atoms at the chemical potentials given, as if from a reservoir, and the interface energy includes what that gained; had the two crystals been their only source, with pure elements left over or the alloy's proportions shifted, the same cells would give 0.89 J/m², or less if those elements reacted in turn", "along (001) this ordered alloy is a stack of pure planes, and the search tried only three of each face's four endings, so which parent compound's layer meets the contact, and a surplus of up to a plane, may come from that limit or from only a slight preference"]}, "run_times": ["structure search with the learned potential PET-MAD, 2 runs (134 to 188 atoms): 675 to 1,152 s each on 16 vCPUs (AMD EPYC).", "r²SCAN relaxation in our DFT code (188 atoms): 188 s on 16 vCPUs (AMD EPYC).", "r²SCAN single point in our DFT code (188 atoms): 266 s on 60 vCPUs (Intel Xeon)."]}